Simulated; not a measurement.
{"formula": "RbNa2NiO2", "space_group": "I4/mmm", "property": "altermagnetism and spin splitting", "method": {"name": "r²SCAN", "program": "dft", "known_error": "Its classing of a given order agreed with a second analysis for all 137 antiferromagnets in our tests, so it is as sure as the calculated order and structure."}, "notes": ["These values belong to the calculated collinear order, which may well not be the real one, and another order would have others.", "In the calculated order, spins are opposed in half of the Ni–Ni pairs at 4.62 Å and in half at 5.75 Å. The real crystal's pattern can be another.", "The remaining notes are on the crystal's structure and ground state.", "r²SCAN can choose the wrong magnetic order, or give one to a crystal that really has none."], "caution": "The crystal's structure or ground state is in some doubt; see the notes after the results.", "values": {"is_altermagnet": false, "largest_spin_moment_within_a_sphere_μB": 0.81}, "structure": {"cell": {"a": 4.619, "c": 9.465}, "sites": [["Rb", "2a", 0, 0, 0], ["Na", "4d", 0, 0.5, 0.25], ["Ni", "2b", 0, 0, 0.5], ["O", "4e", 0, 0, 0.3139]], "relaxed_in": "r²SCAN", "starting_structure": "a calculated one from the Materials Project"}, "ground_state": {"method": "r²SCAN", "program": "dft", "energy_above_hull_meV_per_atom": 21, "magnetic_order": "antiferromagnetic", "kind_of_order_is_decided_in_this_method": false}, "notes_on_the_results": {"notes": ["It isn't an altermagnet, since a translation takes one spin's atoms to the other's, which makes the two spins' bands the same at every k-point. None of the orders that were searched is one.", "The remaining notes are on the crystal's structure and ground state.", "The magnetic order is undecided, since the lowest states are too close to rank with confidence.", "The gap depends on the order: in r²SCAN and on the same k-points, another state, with a net moment of 1.0 μB per formula unit, has a gap that is 0.10 eV narrower.", "In its magnetic order, a distortion strains the crystal by up to 0.3% and shifts atoms by up to 0.03 Å, which is averaged out in the structure that is given.", "Without a U, the gap in r²SCAN of a compound with moments on an open d shell can be several times too narrow."]}}